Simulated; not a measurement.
{"formula": "YHO", "space_group": "F-43m", "property": "refractive index and optical absorption", "method": {"name": "r²SCAN by independent particles, moved to HSE06's gap, without excitons, local fields, phonons or spin–orbit coupling", "program": "dft", "known_error": "In our tests on 54 crystals with direct gaps over 1.2 eV, it missed the refractive index measured below the gap by 3% on average, while Abbe numbers were about a quarter too high, and absorption near the edge was often only half the measured."}, "notes": ["Coordinates of k are in the reciprocal axes of the conventional cell.", "The remaining notes are on the crystal's structure and ground state.", "The gap in r²SCAN is typically 20 to 30% too narrow, by our tests."], "values": {"refractive_index_at_long_wavelengths": 2.02, "electronic_permittivity": 4.1, "refractive_index_at_589_nm": 2.07, "abbe_number": 31, "onset_of_direct_absorption_at_1_per_μm_eV": 5.46, "onset_above_band_gap_eV": 0.49, "onset_of_direct_absorption_at_10_per_μm_eV": 5.46, "direct_absorption_at_589_nm_per_μm": 0, "efficiency_of_an_ideal_solar_cell_0.5_μm_thick_by_direct_absorption_percent": 0.0}, "structure": {"cell": {"a": 5.277}, "sites": [["Y", "4a", 0, 0, 0], ["O", "4c", 0.25, 0.25, 0.25], ["H", "4d", 0.75, 0.75, 0.75]], "relaxed_in": "r²SCAN", "starting_structure": "a calculated one from the Open Quantum Materials Database"}, "ground_state": {"method": "r²SCAN", "program": "dft", "energy_above_hull_meV_per_atom": 0, "magnetic_order": "none"}, "notes_on_the_results": {"notes": ["Every transition is moved up by 0.85 eV, which makes the least direct gap 5.46 eV, as in HSE06. The band gap in HSE06 is 4.97 eV, and without phonons nothing is absorbed between the two.", "The transition across r²SCAN's least direct gap, at a point near k = (0.5, 0, 0), is allowed: its Kane energy 2|p|²/m is 3.93 eV, as a mean over polarisations.", "Up to 12 eV, the mean ε₂, smoothed by 0.1 eV, has 5 peaks, of which the lowest in energy and the most prominent are 4.4 at 6.1 eV, 5.7 at 8.3 eV, 6.7 at 9.6 eV and 5.6 at 11.4 eV.", "The onsets share the error of HSE06's gap. In our tests on crystals other than halides to which it gave 4 to 6 eV, HSE06 missed 14 measured band gaps by 0.4 eV on average, nearly always too narrow, and 28 edges of absorption by as much, either way."]}, "run_times": {"this_property": ["HSE06 single point with band energies (3 atoms, 5×5×5 k-mesh, bands at 6 k-points): 4 s on 16 vCPUs (Intel Xeon).", "r²SCAN single point with independent-particle optics (3 atoms, 432 k-points, 24 bands, k·p interpolation between the k-points): 7 s on 4 vCPUs (AMD EPYC).", "r²SCAN single point with independent-particle optics (3 atoms, 432 k-points, 1 k-point for the optics, 12 empty bands): 2 s on 4 vCPUs (AMD EPYC).", "Together these used 1.7 vCPU-minutes."]}}